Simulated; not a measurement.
{"formula": "CaP", "space_group": "P-62m", "property": "vacancy", "of": {"defect": "P vacancy", "site": ["P", "4h", "1/3", "2/3", 0.2007], "charge": 0}, "method": {"name": "r²SCAN supercell, relaxed in a fixed cell", "program": "dft", "known_error": "In 25 pure metals the vacancy's energy was 0.3 eV from the measured one on average and up to 1.1 eV off, and five vacancies other than O's in compounds with a gap were 0.2 to 1.1 eV too low; no alloy or metallic compound was checked, and of magnetic compounds only two oxides, whose O vacancies were 0.3 and 0.9 eV too high."}, "notes": ["It is in a supercell of 72 atoms that repeats every 11.4 Å.", "In the compound the chemical potential of P is at most its element's, and wherever it is lower, the vacancy costs less by as much.", "Only the neutral defect was calculated, though in a crystal with a gap a charged one may cost less.", "An element's sites are numbered in the order in which the structure lists them."], "values": {"formation_energy_with_its_atom_put_in_its_element_eV": 2.34, "the_same_with_no_atom_moved_eV": 2.77, "element_as": "black P (space group Cmce; measured enthalpies usually start from red P or else from white P, which lies higher)", "change_of_net_moment_muB": null}, "structure": {"cell": {"a": 7.638, "c": 5.724}, "sites": [["Ca", "3f", 0.3083, 0, 0], ["Ca", "3g", 0.6428, 0, 0.5], ["P", "2e", 0, 0, 0.3042], ["P", "4h", "1/3", "2/3", 0.2007]], "relaxed_in": "r²SCAN", "starting_structure": "a calculated one from the Materials Project"}, "ground_state": {"method": "r²SCAN", "program": "dft", "energy_above_hull_meV_per_atom": 0, "magnetic_order": "none"}, "notes_on_the_results": {"notes": ["Of the sites that DFT relaxed, the cheapest is P2. The energy with no atom moved is rough, since it adds the gain by relaxing as found on the relaxation's coarser k-points.", "Relaxing moves the nearest atom, P, by 0.12 Å inwards. One further P atom moves by 0.6 Å.", "It has no moment in this cell, where both spins share an odd number of electrons equally, though a lone vacancy would have at least one unpaired. The crystal's gap in r²SCAN is 0.61 eV, and the vacancy leaves 1.0 electrons in it, about 0.3 eV above the valence band (from −0.1 to 0.7 eV in this cell), and 1.0 empty states in it, about 0.3 eV above the valence band (from −0.1 to 0.7 eV in this cell).", "The final run's finer k-points raised the vacancy's energy by 0.17 eV, which is included. A learned potential (PET-OMat) gave DFT its first guesses, and found no other low minimum by pushing the atoms around this vacancy. From the undistorted crystal, DFT reached the same energy. Also relaxed: P1 from its first guess, 0.15 eV higher (its largest move is P's 0.35 Å and its highest filled level lies about 0.4 eV above the valence band); P1 from the undistorted crystal, 0.20 eV higher (its largest move is P's 0.43 Å and its highest filled level lies about 0.4 eV above the valence band).", "The remaining notes are on the crystal's structure and ground state.", "At its size, the gap in r²SCAN is typically 20 to 40% too narrow, by our tests, and can be under half the real one."]}, "run_times": {"this_property": ["The learned potential PET-OMat, relaxations of a supercell with a vacancy (71 atoms, 2 defect positions): 32 s on 16 vCPUs (Intel Xeon).", "r²SCAN relaxation in a fixed cell, 6 runs (2×2×2 k-mesh): from 21 s (71 atoms, 4 steps) to 52 s (71 atoms, spin-polarised, 5 steps) on 16 vCPUs (AMD EPYC), summing to 3.5 min.", "r²SCAN single point, 11 runs (71 atoms): from 14 s (2×2×2 k-mesh) to 56 s (36 k-points) on 16 vCPUs (AMD EPYC), summing to 6.1 min.", "r²SCAN single point, 2 runs (12 atoms): 18 s (48 k-points) and 31 s (216 k-points) on 4 vCPUs (Intel Xeon).", "Together these used 2.7 vCPU-hours.", "Its runs, timed or not, include those on the perfect crystal, but not any shared ones behind its element's energy."]}}